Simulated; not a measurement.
{"formula": "BaRhIn3", "space_group": "Cmmm", "property": "Bader charges", "method": {"name": "r²SCAN, with Bader's analysis of the density", "program": "our DFT code", "known_error": "In our tests on over 100 crystals, our DFT code's and VASP's mean charges of an element differed by 0.01 e in the median, and by about 0.3 e at most, in perchlorates, where our DFT code's match a calculation with all the electrons."}, "notes": ["Sites are numbered by element in the order of the structure's list, and are given only where an element's atoms differ by 0.05 e or more.", "A Bader charge is not an oxidation state: in a salt it's usually smaller, and in an alloy it also counts how the atoms share the space.", "Our own script averages the atoms' charges, and gives any maximum of the density on a bond between two like atoms of a non-metal or metalloid to those atoms.", "Electrons between the atoms, as in an electride, count as an atom's unless the density has a maximum there."], "structure": {"cell": {"a": 8.55, "b": 13.949, "c": 4.365}, "sites": [["Ba", "4i", 0, 0.2817, 0], ["Rh", "4g", 0.3055, 0, 0], ["In", "2a", 0, 0, 0], ["In", "2c", 0.5, 0, 0.5], ["In", "8q", 0.1926, 0.1154, 0.5]], "relaxed_in": "r²SCAN", "starting_structure": "a calculated one from the Alexandria database"}, "values": {"mean_charges_e": {"Ba": 1.19, "Rh": -0.95, "In": -0.08}, "charges_of_unlike_sites_e": {"In1": 0.19, "In2": 0.19, "In3": -0.21}, "mean_basin_volumes_Å3": {"Ba": 28.5, "Rh": 22.7, "In": 26.3}}, "ground_state": {"method": "r²SCAN", "program": "our DFT code", "energy_above_hull_meV_per_atom": 56, "magnetic_order": "none"}, "run_times": {"this_property": ["Our DFT code, r²SCAN single point with Bader charges (10 atoms, 360 k-points): 42 s on 4 vCPUs (AMD EPYC)."]}}